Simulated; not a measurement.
{"formula": "Sr2Pt2Sn", "space_group": "C2/c", "property": "optical response and colour of a metal", "method": {"name": "r²SCAN", "program": "dft", "known_error": "In our tests on 21 metals, its reflectance near 633 nm missed the measured one by 4 percentage points in the median, but by 19 to 28 in copper, TiN and AuAl₂, and in an earlier test by 38 in VN."}, "notes": ["The spectrum is that of independent particles, without local fields or spin–orbit coupling. The free electrons' damping isn't calculated, but taken as 0.1 eV. The transitions between bands are smeared by 0.1 eV, and their lifetimes, which would smooth peaks and dips, are left out.", "A reflectance is a flat surface's at normal incidence, and the colour is that of its mirror reflection in daylight. They and ε are means over polarisations. The film is free-standing and has that mean ε, and the sunlight is AM1.5G. The sphere is far smaller than the wavelength, and a value for a range is a mean over photon energy.", "The lowest plasmon is taken as the first energy at which ε₁ rises through zero with an ε₂ under 2, or under 5 if that zero is sharp. The strongest peak of energy loss can lie far higher. Over 8 eV ε₁ often grazes zero, so the plasmon can be many eV wide, and another zero could have counted. Its energy hasn't been tested against measurement."], "structure": {"cell": {"a": 10.184, "b": 5.981, "c": 8.441, "beta": 102.8}, "sites": [["Sr", "8f", 0.1491, 0.1386, 0.1481], ["Pt", "8f", 0.1344, 0.3652, 0.4985], ["Sn", "4e", 0, 0.6283, 0.25]], "relaxed_in": "r²SCAN", "starting_structure": "a calculated one, made by putting other elements into a structure from the Materials Project or the Crystallography Open Database and relaxing it with the learned potential PET-OMat"}, "values": {"unscreened_plasma_energy_of_free_electrons_eV": 2.91, "least_unscreened_plasma_energy_over_polarisations_eV": 2.23, "polarisation_of_plasmon_and_onset": "in the direction in which the crystal conducts best", "lowest_plasmon_eV": 11.44, "interband_onset_eV": null, "reflectance_percent": {"450 nm": 46, "550 nm": 51, "633 nm": 53, "650 nm": 54}, "permittivity_at_633_nm": {"ε1": -0.08, "ε2": 16}, "interband_ε2": {"0.5 eV": 45, "0.75 eV": 26, "1 eV": 21, "1.25 eV": 16, "1.5 eV": 20, "2 eV": 16, "3 eV": 8.5, "5 eV": 6.3}, "plasmonic_quality_−ε1/ε2_at_633_nm": 0.01, "colour_CIELAB": {"L*": 77, "a*": 0, "b*": 5, "C*": 5}, "sunlight_absorbed_by_an_opaque_piece_percent": 48, "daylight_through_a_10_nm_film_percent": 31, "width_of_hyperbolic_range_eV": 0.0, "absorption_of_a_small_sphere_in_water_um2_per_um3": {"400 to 700 nm": 22, "700 to 1350 nm": 5.4}, "mean_interband_ε2_from_800_to_2500_nm": 23}, "ground_state": {"method": "r²SCAN", "program": "dft", "energy_above_hull_meV_per_atom": 0, "magnetic_order": "none"}, "notes_on_the_results": {"notes": ["The free electrons' plasma energy is 2.91 eV (3.9 at 11° from c, 2.3 at 23° from a and 2.2 along b). The plasmon is given for light polarised in the direction in which the crystal conducts best. That polarisation's ε₁ first rises through zero at 3.57 eV, but with an ε₂ of 4.2 that is too damped to count as a plasmon. With such a loss a zero counts only if its width is under a fifth of its energy, and this one's width is 0.94 eV. The lowest zero that is sharp, or has little loss, is the plasmon at 11.44 eV.", "Up to 8 eV, the mean ε₂ of the transitions between bands has a local peak of 8.6 at 4.7 eV. For light polarised in the direction in which the crystal conducts best, the ε₂ of the transitions between bands is already over 1 at 0.3 eV, the lowest energy that is looked at, so no onset is given. A clear window, in which it stays under 1 just above the plasmon, is looked for only where the plasmon lies under 5 eV.", "At 633 nm, by axis, ε is −9.8 + 13i at 7° from c, 4.1 + 16i along b and 5.5 + 19i nearly perpendicular to the bc plane. Depending on the polarisation, the reflectance runs from 47 to 63%, a contrast of 17 points by the unrounded values.", "The absorption of a small sphere of it in water has no strong, clear peak between 0.5 and 5 eV, but rises to 77 μm² per μm³ by 5 eV. The sphere's plasmon needs ε₁ near −3.5 and a small ε₂.", "From 0.52 eV to 4.77 eV, ε₁ is negative for one polarisation and positive for another, and that is the widest of several such stretches. But to count as hyperbolic it has to be larger in size than ε₂ in both, and no such range is 0.05 eV wide. Within that stretch it comes nearest at 1.59 eV, where ε is −14 + 21i along c and 11 + 17i along b."]}, "run_times": {"this_property": ["r²SCAN single point with independent-particle optics (10 atoms, 240 k-points, 181 bands, k·p interpolation between the k-points): 69 s on 16 vCPUs (AMD EPYC)."]}}